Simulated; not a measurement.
{"series": "The residual resistivity of Cu (fcc) with In on sites of Cu", "what_changes": "their number", "about": "These values are gathered from the members' own records, and the series may have further members that aren't given here. A pair of members is compared in the methods that have both. The methods disagree on it if two put it in opposite orders, each by more than any stated margin, and it's otherwise too close to tell if one is within that margin. Signs are counted likewise. A percentage is null where the mean size is within the margin. Agreement between methods doesn't show that they're right.", "quantities": [{"quantity": "the residual resistivity, in µΩ·cm", "methods_and_checks": ["The Kubo–Greenwood formula on plane-wave DFT in VASP, with our own extrapolation from an added scattering rate η to none, in three random supercells of about 200 sites, with their atoms at rest after relaxations by a learned potential and then PBEsol. The cells' scatter leaves a value unsure by several per cent or more, in all the methods alike, so close members' order is unsure. We didn't calculate whether a crystal would hold so much disorder. We compared about 680 of our results with about 3 defects for each 100 sites, in PBEsol, with the dilute limit by another method and program, which they needn't match exactly. In hosts with ample carriers, about 530 defects with no spin gave a median of 0.99 times that limit, with four fifths between 0.78 and 1.22 times, and all between 0.3 and 2.5. Another 70 weak scatterers, whose limit is under 5 µΩ·cm, gave 0.8 to 2.3 times, and 34 that were run with spin 0.2 to 1.9. In semimetals and other hosts with few carriers, 46 gave 0.1 to 3.3 times. That leaves out the cases that we call unresolved and ten whose guests lay in another place, and no larger amount was compared. The functionals share these errors, so their spread is no bound on them. This method narrowly passed its lab check on crystals. r²SCAN (or PBEsol, for three with moments) was off by a factor of 1.32 on average, where our limit for passing is 1.35, against the measured residual resistivities of 21 crystals with 2 to 26% of vacancies or solutes. It gave 0.6 to 1.3 times the measured value, but 3.5 times for one nitride whose perfect crystal is unstable. It put in the right order all ten pairs that differ only in amount, and whose measured values differ by over 20%. None had interstitials or exchanged atoms, and none was of NiAl, TiN, Ru, Mo, Rh or Ir."], "members": [{"member": "5.8 for each 100 of all its sites", "r²SCAN": 3.9, "PBEsol": 3.7, "LDA": 3.7}, {"member": "25.0 for each 100 of all its sites", "note": "In the relaxation up to 56% of a cell's atoms on sites moved by over 0.6 Å, so the lattice has partly rebuilt itself, and the name says only how it began. A cell changed its shape by 14%, which a film's surroundings might not allow.", "r²SCAN": 22.9, "PBEsol": 21.8, "LDA": 21.4}], "agreement": {"margin": 2.0, "all methods": {"on_each_member's_sign": {"agree": 2, "disagree": 0}, "on_each_pair's_order": {"agree": 1, "disagree": 0}}, "PBEsol against r²SCAN": {"on_each_member's_sign": {"agree": 2, "disagree": 0}, "on_each_pair's_order": {"agree": 1, "disagree": 0}, "mean_difference": -0.65, "mean_absolute_difference_as_percent_of_the_mean_size": 4.9, "mean_absolute_difference_in_changes_between_members_as_percent_of_their_mean_size": 4.7}, "LDA against r²SCAN": {"on_each_member's_sign": {"agree": 2, "disagree": 0}, "on_each_pair's_order": {"agree": 1, "disagree": 0}, "mean_difference": -0.85, "mean_absolute_difference_as_percent_of_the_mean_size": 6.3, "mean_absolute_difference_in_changes_between_members_as_percent_of_their_mean_size": 6.8}}}]}